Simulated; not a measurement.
{"material": "amorphous Ge₁₃Se₄₉Te₃₈", "family": "infrared chalcogenide glasses", "design": {"base": "Se", "second": "Ge", "second_percent": 13, "third": "Te", "third_percent": 38, "fourth": null, "fourth_percent": 0}, "nominal_atomic_percent": {"Ge": 13.0, "Se": 49.0, "Te": 38.0}, "method": "One cell of this glass, which learned potentials quenched from the melt and DFT then relaxed. One cell's values scatter about the glass's. The melts were cooled under a load, which was chosen to bring six trial glasses near their measured densities. So fast a quench leaves more disorder than a real glass has, and the composition may really crystallise or unmix. VASP then calculated the cells in r²SCAN+rVV10 at one k-point, without spin. A cell counts as relaxed if no force is over 0.15 eV/Å. A learned potential proposes how the ions follow a strain or a field, and directions in which it slides are pinned. That can leave one cell's modulus a fifth too high. The moduli are Voigt's averages, an upper bound. Neighbours are counted within 0.4 Å of the sum of their covalent radii but not across four-membered rings, and their means are over the atoms. The mean bond length averages each kind of bond's median. The formation energy is from the elements' crystals and molecules, whose runs had their own cutoff and k-meshes, with no correction. The electrons' responses are plain r²SCAN's. The spectrum is of independent electrons on a finer mesh, with the empty bands raised by HSE06's shift. Tauc's line is fitted where α is 100,000 to 400,000 per cm. The index is at 1550 nm, from that spectrum alone. The index leaves out the defects' absorption, below the Tauc gap or under 0.25 eV in r²SCAN. A nearly gapless cell's index can be a fifth from the others'.", "check_against_measurements": {"summary": "Against measurements on chalcogenide films and glasses, this method's mean error, and its root-mean-square error in a change, were: density 3% low and 4% (32 cases, and 1 with no value); Young's modulus 14% low and 20% (32 cases); index 7% high and 11% (18 cases); dielectric constant κ 4% high and 24% (8 cases, and 2 with no value); Tauc gap 22% low and 29% (27 cases). Over amorphous materials of all sorts, they were 1% high and 2% for 50 bond lengths, and 1% high and 13% for 53 coordination numbers. Between like materials the Tauc gap did no better than predicting no change. There were too few cases to judge dielectric constant κ. No formation energy or thermal conductivity was compared.", "properties": {"density": {"bar": "met", "least_change_taken_as_resolved": "10%"}, "Young's modulus": {"bar": "missed, with an error in a change of 20%, against a bar of 13% and 44% for predicting no change", "least_change_taken_as_resolved": "22%"}, "refractive index": {"bar": "missed, with an error in a change of 11%, against a bar of 3.5% and 22% for predicting no change", "least_change_taken_as_resolved": "13%"}, "mean bond length": {"bar": "missed, with an error in a change of 2.7% among films, against a bar of 2% and 22% for predicting no change", "least_change_taken_as_resolved": "4%"}, "mean coordination number": {"bar": "missed, with an error in a change of 13% (15% among films), against a bar of 10% and 69% for predicting no change", "least_change_taken_as_resolved": "17%"}}, "failed": {"Tauc gap, between like materials": "an error in a change of 29%, against a bar of 9% and 24% for predicting no change"}}, "atoms_in_the_cell": {"Ge": 13, "Se": 49, "Te": 38}, "density_g_per_cm3": 4.957, "youngs_modulus_gpa": 18.945, "mean_coordination": 2.4, "mean_bond_length_angstrom": 2.552, "formation_energy_ev_per_atom": -0.018, "refractive_index": 3.589, "tauc_gap_ev": 0.779, "bulk_modulus_gpa": 15.045, "shear_modulus_gpa": 7.342, "electronic_dielectric_constant": 11.26, "hse06_gap_between_levels_at_gamma_ev": 0.622, "failures": [], "structure_from_the_learned_potential": {"cubic_cell_side_angstrom": 14.813, "positions_angstrom": {"Ge": [[12.803, 12.228, 13.872], [13.266, 11.868, 10.341], [8.516, 10.96, 11.263], [5.556, 12.543, 9.958], [3.456, 13.416, 7.227], [13.314, 6.141, 9.643], [10.484, 6.096, 8.186], [0.849, 11.5, 5.377], [8.088, 8.826, 8.265], [2.557, 9.225, 4.231], [6.746, 11.921, 6.569], [6.927, 5.474, 8.59], [6.583, 3.171, 3.687]], "Se": [[13.377, 11.189, 4.8], [10.563, 2.743, 14.357], [9.354, 7.58, 6.639], [5.162, 4.149, 9.312], [9.073, 13.262, 11.757], [11.387, 14.421, 1.929], [1.727, 7.399, 3.03], [2.936, 14.757, 0.201], [1.797, 11.251, 3.219], [9.526, 10.498, 9.139], [4.665, 4.577, 3.625], [14.339, 2.8, 2.253], [11.441, 7.65, 9.73], [7.159, 8.353, 13.609], [9.02, 4.289, 8.681], [1.205, 13.596, 6.438], [1.852, 9.622, 6.451], [10.994, 8.274, 3.641], [11.818, 3.389, 4.139], [0.373, 7.466, 9.076], [12.521, 4.899, 7.728], [1.283, 10.078, 11.538], [6.677, 2.307, 13.779], [7.39, 7.372, 9.984], [8.518, 0.888, 5.262], [3.881, 7.688, 10.503], [7.158, 13.371, 8.409], [8.456, 4.602, 3.094], [0.039, 7.95, 14.488], [3.474, 11.908, 9.065], [0.099, 11.79, 0.114], [6.401, 6.179, 6.372], [12.608, 7.281, 5.114], [2.491, 4.979, 0.475], [12.474, 14.37, 12.965], [0.294, 13.219, 10.759], [13.28, 4.939, 11.676], [9.895, 4.392, 4.957], [4.797, 12.669, 5.395], [5.183, 14.319, 11.505], [6.713, 2.287, 5.895], [11.459, 13.276, 9.605], [6.17, 10.607, 11.191], [6.049, 1.411, 2.225], [12.419, 10.559, 12.206], [6.169, 9.688, 7.142], [13.688, 10.433, 8.497], [1.866, 14.631, 2.275], [4.902, 8.923, 3.994]], "Te": [[13.744, 0.893, 14.794], [9.513, 9.342, 13.129], [4.411, 4.538, 6.213], [1.915, 11.98, 13.131], [5.285, 5.95, 12.853], [7.087, 13.901, 13.215], [11.293, 6.029, 0.472], [0.329, 2.916, 8.93], [11.323, 6.574, 12.543], [13.278, 0.519, 9.373], [7.686, 3.068, 11.567], [4.767, 12.042, 1.499], [4.313, 7.572, 1.892], [0.87, 2.483, 6.124], [14.797, 5.472, 0.216], [2.566, 5.967, 9.24], [10.204, 1.995, 11.976], [9.363, 0.959, 1.069], [12.288, 8.49, 1.427], [7.568, 14.243, 3.33], [12.297, 14.497, 5.542], [11.256, 11.953, 1.175], [7.439, 11.765, 0.887], [8.224, 10.02, 2.99], [1.862, 2.267, 3.069], [3.587, 10.04, 14.725], [2.066, 7.903, 12.63], [8.908, 12.037, 5.065], [6.468, 4.579, 0.203], [11.443, 1.393, 7.449], [4.202, 1.028, 7.913], [7.321, 7.699, 1.261], [12.136, 11.967, 6.955], [1.192, 5.063, 5.217], [3.04, 4.293, 12.879], [2.498, 1.391, 9.985], [1.291, 1.423, 13.521], [13.498, 5.393, 3.618]]}}, "structure_relaxed_by_dft": {"cubic_cell_side_angstrom": 14.793, "positions_angstrom": {"Ge": [[12.782, 12.193, 13.82], [13.245, 11.946, 10.32], [8.478, 10.866, 11.418], [5.558, 12.472, 10.066], [3.44, 13.394, 7.304], [13.202, 6.055, 9.727], [10.491, 6.253, 8.147], [0.729, 11.561, 5.483], [8.093, 8.883, 8.301], [2.386, 9.283, 4.214], [6.68, 11.912, 6.65], [6.948, 5.544, 8.501], [6.818, 3.19, 3.642]], "Se": [[13.25, 11.345, 4.827], [10.267, 2.644, 14.366], [9.396, 7.768, 6.617], [5.176, 4.216, 9.224], [9.012, 13.182, 11.89], [11.555, 14.202, 1.993], [1.516, 7.576, 2.838], [3.029, 14.783, 0.041], [1.701, 11.388, 3.323], [9.509, 10.509, 9.271], [4.865, 4.567, 3.521], [14.442, 2.813, 2.27], [11.361, 7.593, 9.922], [7.041, 8.343, 13.759], [9.061, 4.385, 8.571], [1.162, 13.613, 6.614], [1.613, 9.553, 6.438], [11.178, 8.286, 3.496], [12.001, 3.405, 4.182], [0.341, 7.37, 9.495], [12.524, 5.137, 7.604], [1.356, 10.157, 11.587], [5.888, 2.354, 13.086], [7.407, 7.372, 9.972], [8.648, 0.812, 5.229], [3.758, 7.841, 10.314], [7.131, 13.356, 8.5], [8.695, 4.62, 3.09], [14.757, 7.65, 13.894], [3.447, 11.919, 9.174], [0.066, 11.802, 0.132], [6.44, 6.267, 6.293], [12.849, 7.42, 4.95], [2.637, 5.001, 0.36], [12.399, 14.349, 12.972], [0.294, 13.25, 10.714], [12.894, 4.528, 11.523], [10.051, 4.387, 5.008], [4.734, 12.606, 5.454], [5.189, 14.169, 11.703], [6.906, 2.284, 5.839], [11.48, 13.405, 9.58], [6.13, 10.5, 11.27], [6.35, 1.472, 2.1], [12.348, 10.577, 12.109], [6.117, 9.697, 7.257], [13.588, 10.59, 8.382], [2.04, 14.687, 2.156], [4.703, 8.847, 4.091]], "Te": [[13.782, 0.945, 14.63], [9.465, 9.215, 13.229], [4.503, 4.554, 6.071], [1.946, 12.043, 13.202], [5.319, 6.151, 12.711], [7.119, 13.779, 13.434], [11.485, 5.727, 0.542], [0.389, 2.983, 8.809], [11.104, 6.127, 12.625], [13.346, 0.598, 9.354], [7.578, 3.051, 11.305], [4.847, 12.048, 1.681], [4.133, 7.524, 1.927], [1.084, 2.578, 6.055], [0.057, 5.278, 0.048], [2.564, 5.837, 9.355], [9.888, 1.737, 12.008], [9.487, 0.775, 1.209], [12.283, 8.384, 1.212], [7.577, 14.133, 3.363], [12.35, 14.533, 5.786], [11.297, 11.793, 1.151], [7.44, 11.501, 0.994], [8.114, 9.753, 3.121], [2.054, 2.345, 2.943], [3.501, 10.132, 0.212], [2.287, 7.947, 12.682], [8.779, 11.916, 5.054], [6.181, 4.353, 14.676], [11.323, 1.502, 7.573], [4.256, 1.023, 7.908], [7.274, 7.391, 1.33], [11.887, 12.023, 7.006], [1.42, 5.172, 5.173], [2.748, 4.83, 12.561], [2.597, 1.5, 9.964], [1.359, 1.522, 13.454], [13.672, 5.362, 3.589]]}}, "run_times": ["melt and quench on a learned NEP in LAMMPS, and an anneal on PET-MAD-S 1.6, 6 runs (100 atoms): 758 to 1,126 s each on 4 vCPUs (AMD EPYC, Intel Xeon).", "r²SCAN+rVV10 relaxation in VASP, 6 runs (100 atoms): 1,213 to 1,993 s each on 16 vCPUs (AMD EPYC).", "r²SCAN response to a field in VASP, with no result, 3 runs: 110 to 241 s each on 16 vCPUs (AMD EPYC).", "r²SCAN+rVV10 elastic constants in VASP, 6 runs (100 atoms): 1,121 to 2,832 s each on 16 vCPUs (AMD EPYC, Intel Xeon).", "HSE06 levels in VASP, 4 runs (100 atoms): 208 to 299 s each on 16 vCPUs (AMD EPYC, Intel Xeon).", "r²SCAN optical spectrum in VASP, 4 runs (100 atoms): 429 to 1,110 s each on 16 vCPUs (AMD EPYC).", "r²SCAN response to a field in VASP (100 atoms): 2,873 s on 16 vCPUs (Intel Xeon).", "r²SCAN+rVV10 force constants in VASP (100 atoms): 1,300 s on 16 vCPUs (AMD EPYC)."]}